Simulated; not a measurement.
{"formula": "Sn3TeS8", "space_group": "R-3m", "property": "Seebeck coefficient against doping and temperature", "of": {"carriers": "holes"}, "method": {"name": "Boltzmann equation at a constant relaxation time, on HSE06's bands with spin–orbit coupling, as our own script fitted them to its levels and r²SCAN's", "program": "The DFT code and BoltzTraP2 26.3.1", "known_error": "In our tests on 16 doped crystals with gaps under 1 eV in r²SCAN, it missed 66 measured coefficients by 20 μV/K in the median, and nine in ten by under 70."}, "notes": ["BoltzTraP2 interpolated the bands from 518 k-points that symmetry leaves distinct, and misses further points near the edges by about 1 meV.", "Each mass is that of one parabolic band with as many holes and the same conductivity or Seebeck coefficient. Those are of the holes alone, and count the undoped crystal's own among them.", "The values without an axis are for grains of all orientations side by side.", "While one sign of carrier conducts, the coefficient depends on how the relaxation time changes with energy, and not on its length. The second set of values has scattering in proportion to the density of states, which in doped crystals missed measurements by more, nearly always falling short, and sometimes had the wrong sign.", "The highest power factor is sought among the dopings of 10¹⁷ to 10²¹ per cm³ that give the coefficient the carriers' own sign, and leave the Fermi level within 0.5 eV of the gap.", "Doping only moves the Fermi level in the static crystal's bands, which is crude at 10²¹ per cm³. Phonon drag and polarons are left out, and whether the crystal can be so doped or so heated isn't calculated.", "The remaining notes are on the crystal's structure and ground state.", "Without spin–orbit coupling, a narrow gap in r²SCAN+rVV10 of a compound of Sb, Te, Hg or Tl can be too wide as well as too narrow."], "caution": "Some of these results are doubtful; see the notes after them.", "values": {"net_doping_per_cm3": [1e+18, 1e+19, 1e+20, 1e+21], "seebeck_coefficient_microvolt_per_K": {"300 K": [637, 438, 242, 64], "600 K": [697, 499, 301, 106], "900 K": [359, 522, 330, 130]}, "seebeck_coefficient_with_scattering_by_density_of_states_microvolt_per_K": {"300 K": [613, 416, 222, 67], "600 K": [688, 494, 297, 117], "900 K": [-211, 500, 340, 151]}, "seebeck_coefficient_by_axis_microvolt_per_K": {"a": {"300 K": [636, 438, 241, 63], "600 K": [696, 498, 300, 105], "900 K": [397, 522, 329, 130]}, "c": {"300 K": [640, 442, 247, 73], "600 K": [704, 507, 309, 111], "900 K": [119, 520, 335, 132]}}, "conductivity_over_relaxation_time_1e18_per_ohm_m_s": {"300 K": [0.034, 0.34, 3.4, 30], "600 K": [0.031, 0.31, 3.1, 28], "900 K": [0.045, 0.29, 2.9, 27]}, "conductivity_over_relaxation_time_by_axis_1e18_per_ohm_m_s": {"a": {"300 K": [0.046, 0.46, 4.6, 40], "600 K": [0.042, 0.42, 4.1, 38], "900 K": [0.059, 0.39, 3.8, 36]}, "c": {"300 K": [0.0099, 0.099, 0.98, 9.6], "600 K": [0.0096, 0.096, 0.96, 9.3], "900 K": [0.019, 0.093, 0.92, 8.8]}}, "undoped_seebeck_coefficient_microvolt_per_K": {"600 K": -257, "900 K": -186}, "undoped_seebeck_coefficient_with_scattering_by_density_of_states_microvolt_per_K": {"600 K": -754, "900 K": -500}, "undoped_seebeck_coefficient_by_axis_microvolt_per_K": {"a": {"600 K": -186, "900 K": -138}, "c": {"600 K": -558, "900 K": -390}}, "undoped_conductivity_over_relaxation_time_1e18_per_ohm_m_s": {"600 K": 0.0011, "900 K": 0.042}, "undoped_conductivity_over_relaxation_time_by_axis_1e18_per_ohm_m_s": {"a": {"600 K": 0.0014, "900 K": 0.05}, "c": {"600 K": 0.00064, "900 K": 0.024}}, "undoped_carriers_of_each_sign_per_cm3": {"600 K": 1.2e+16, "900 K": 4.6e+17}, "fermi_level_below_the_valence_band_top_eV": {"300 K": [-0.13, -0.07, -0.01, 0.11], "600 K": [-0.31, -0.19, -0.07, 0.1], "900 K": [-0.49, -0.33, -0.14, 0.09]}, "conductivity_mass_in_electron_masses": {"300 K": [0.83, 0.83, 0.84, 0.94], "600 K": [0.91, 0.91, 0.91, 1.0], "900 K": [0.97, 0.97, 0.98, 1.1]}, "seebeck_mass_in_electron_masses": {"300 K": [3.0, 3.0, 2.9, 2.2], "600 K": [2.4, 2.4, 2.4, 1.9], "900 K": [2.0, 2.0, 2.0, 1.7]}, "highest_power_factor_over_relaxation_time_1e10_W_per_m_K2_s": {"300 K": 23, "600 K": 40, "900 K": 51}, "doping_at_that_power_factor_per_cm3": {"300 K": 3e+20, "600 K": 4e+20, "900 K": 5e+20}, "seebeck_coefficient_at_that_power_factor_microvolt_per_K": {"300 K": 165, "600 K": 176, "900 K": 184}, "gap_of_these_bands_eV": 0.96}, "structure": {"cell": {"a": 7.395, "c": 18.018}, "sites": [["Sn", "9d", 0.5, 0, 0.5], ["Te", "3b", 0, 0, 0.5], ["S", "6c", 0, 0, 0.2472], ["S", "18h", 0.1612, 0.8388, 0.0838]], "relaxed_in": "r²SCAN+rVV10", "starting_structure": "a calculated one from the Alexandria database"}, "ground_state": {"method": "r²SCAN+rVV10", "program": "dft", "energy_above_hull_meV_per_atom": 34, "magnetic_order": "none"}, "notes_on_the_results": {"notes": ["The bands are r²SCAN's, corrected by a fit to HSE06's own levels at 38 k-points. Near the edges the fit misses a point that is left out of it by about 2 meV, on average.", "The bands have a gap of 0.96 eV, against a gap of 0.56 eV in r²SCAN with spin–orbit coupling.", "Within 0.3 eV of their top, the valence bands have maxima at a point near k = (0.29, 0.42, 0.5) (4 valleys) and at a point near k = (0.29, 0.42, 0.5) (2 valleys). Here k is in the reciprocal axes of the conventional cell. Valleys with a barrier of under 15 meV between them count as one.", "The undoped crystal's own electrons and holes change the coefficient by 10 μV/K or more up to 10¹⁸ per cm³ at 900 K, and the second set's often at heavier doping and lower temperature too. Those values hang on the gap, and on giving electrons and holes the same relaxation time.", "The undoped values hang on the gap, and the coefficient above all on the assumption that electrons and holes have the same relaxation time. At 600 K they hold only for a perfect crystal, since a real one's defects can outnumber so few carriers. At 300 K the gap is too wide for the sums to give them.", "The remaining notes are on the crystal's structure and ground state.", "The crystal's relaxation began in space group C2/m with 12 atoms in the primitive cell, and ended within 0.03 Å of the higher symmetry of space group R-3m."]}, "run_times": {"this_property": ["r²SCAN single point, 2 runs (12 atoms): 7 s (3×3×3 k-mesh) and 16 s (5×5×5 k-mesh) on 4 vCPUs (AMD EPYC).", "r²SCAN single point with band energies, 2 runs (12 atoms, 72 k-points): 8 s (bands at 50 k-points) and 14 s (bands at 134 k-points) on 16 vCPUs (AMD EPYC).", "r²SCAN+SOC single point with band energies, 8 runs (12 atoms, 4×4×4 k-mesh): from 10 s (bands at 7 k-points) to 85 s (bands at 117 k-points) on 16 vCPUs, summing to 4.3 min.", "Gaussian-process model of a hybrid's correction to the bands, 3 runs: 1 to 2 s each on 4 vCPUs (AMD EPYC), summing to 5 s.", "HSE06+SOC single point with band energies, 2 runs (12 atoms, 16 k-points, light settings): 95 s (bands at 13 k-points) and 1.8 min (bands at 18 k-points) on 16 vCPUs (AMD EPYC).", "BoltzTraP2, band interpolation and Boltzmann transport (12 atoms, 7 bands, 518 irreducible k-points): 5 s on 4 vCPUs (AMD EPYC).", "BoltzTraP2, band interpolation and search for valleys (12 atoms, 7 bands, 518 irreducible k-points): 4 s on 4 vCPUs (AMD EPYC).", "Together these used 2.2 vCPU-hours."]}}